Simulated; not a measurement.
{"material": "amorphous La₀.₈Ba₀.₂O₁.₄ on SiGe", "family": "amorphous insulators on silicon, germanium and other cubic channels", "design": {"channel": "SiGe", "host": "La", "guest": "Ba", "share": 0.2, "nitrogen": 0}, "what": "one periodic stack of amorphous La₀.₈Ba₀.₂O₁.₄ and SiGe(001), with two interfaces", "formula": "Ba9La36Ge44O79Si44", "method": "A stack is periodic, with two abrupt interfaces on SiGe(001), and has no native oxide, interlayer, hydrogen or fixed charge. The insulator has just enough extra anions to take the electrons of the faces' cut bonds. The channel is an unstrained, ordered cell of eight atoms, and not a random alloy. The insulator was melted and quenched between the faces by the learned potential PET-MAD, with every mass set to 25 u, under restraints that keep the channel whole, its back bonds free of anions, the anions apart and the film unpolarised. Then r²SCAN relaxed it for up to about eight steps at one k-point, with the channel's inner planes held, and lined up the two sides by the potentials at their atoms. The insulator's edges are medians over 6 cells of the glass alone, which PET-MAD quenched and r²SCAN relaxed. They are from PBE0 with 1/ε∞ of exact exchange, in one snapshot of PET-MAD's zero-point and 300 K vibrations. The channel's edges are HSE06's at r²SCAN's lattice, with the valence edge raised as spin–orbit coupling raises r²SCAN's. The code is our DFT code, but for the channel's lattice and spin–orbit shift and the glass's ε∞, which are VASP's.", "check_against_measurements": {"summary": "This method failed its check, against internal photoemission from one group on 12 channels and photoemission from seven groups on silicon. Between channels, a change in the insulator's conduction edge over the channel's valence edge was 0.68 eV off (root mean square), where 0.5 was allowed and predicting no change gives 0.70. A change of insulator was 0.69 eV off for electrons, against 0.64, and 0.87 for holes, against 0.92. Without silica, both were about twice as far off as predicting no change. Against internal photoemission, the conduction edges of insulators other than silica lay 0.5 eV too low on silicon, on average, and 0.5 eV too high on germanium. Barriers for holes were 0.7 eV too high on average, and Al₂O₃'s and HfO₂'s on silicon 0.9 to 2.3 eV too high. Nine of the alloy channels weren't compared, SiGe among them. The channel's gap, which the barrier for electrons subtracts, is unchecked, as are the density, the permittivity and the bonds.", "properties": {}}, "caveats": ["The potential feels no long-range field, and it sets where the ions near the interface end up, and so the interface's dipole. Melting eight pairs again in r²SCAN moved their mean barriers by up to 0.7 eV, and the standard errors leave that out.", "A stack has a gap if r²SCAN gives it over 0.3 eV at its one k-point. The others are averaged in, and the mean is unsound if they are the majority.", "By our own rule, a cell is partly crystallised if its cations' strongest Bragg peak is over half a perfect crystal's. Glassy ones have 0.15 to 0.4 of it, and some lie between.", "The hybrid's gaps of these glasses can miss those of real films by about 2 eV either way. Silica's is 9.9 eV against a measured 8.9 (Afanas'ev and Stesmans, 2000)."], "this_stack": {"electron_barrier_ev": 2.362, "hole_barrier_ev": 1.508, "r2scan_gap_at_one_k_point_ev": 1.104}, "mean_of_all_stacks": {"electron_barrier_ev": 1.757, "hole_barrier_ev": 2.113, "percent_with_a_gap": 100.0}, "partly_crystallised": false, "strongest_bragg_peak_of_the_cations": 0.279, "mean_atom_of_the_channel_faces": {"bonds_to_insulator_anions": 2.0, "bonds_to_insulator_cations": 0.0, "bonds_along_the_face": 0.0, "share_with_under_four_bonds": 0.0}, "largest_force_left_ev_angstrom": 0.296, "quench_ps": 14.4, "structure_from_learned_potential": {"lattice_angstrom": [[11.106, 0.0, 0.0], [0.0, 11.106, 0.0], [0.0, 0.0, 34.747]], "sites_fractional": [["Si", 0.0342, 0.0125, 0.4006], ["Ge", 0.241, 0.2287, 0.3935], ["Si", 0.9777, 0.4743, 0.3958], ["Ge", 0.2735, 0.7727, 0.4003], ["Si", 0.4891, 0.9772, 0.4024], ["Ge", 0.7617, 0.2668, 0.3965], ["Si", 0.534, 0.5138, 0.4065], ["Ge", 0.7345, 0.736, 0.3985], ["Si", 0.1208, 0.3724, 0.3579], ["Ge", 0.3891, 0.1148, 0.3591], ["Si", 0.1297, 0.8762, 0.3592], ["Ge", 0.3871, 0.6177, 0.3643], ["Si", 0.6206, 0.382, 0.3598], ["Ge", 0.8836, 0.1164, 0.3616], ["Si", 0.618, 0.873, 0.3596], ["Ge", 0.8796, 0.6234, 0.3586], ["Si", 0.0005, 0.2459, 0.3195], ["Ge", 0.2503, 0.0013, 0.3187], ["Si", 0.0053, 0.7512, 0.3202], ["Ge", 0.2499, 0.5032, 0.3213], ["Si", 0.5046, 0.2509, 0.3203], ["Ge", 0.7467, 0.9992, 0.3209], ["Si", 0.5005, 0.7457, 0.3204], ["Ge", 0.7463, 0.502, 0.3188], ["Si", 0.1223, 0.125, 0.2797], ["Ge", 0.3778, 0.375, 0.2797], ["Si", 0.1223, 0.625, 0.2797], ["Ge", 0.3778, 0.875, 0.2797], ["Si", 0.6223, 0.125, 0.2797], ["Ge", 0.8778, 0.375, 0.2797], ["Si", 0.6223, 0.625, 0.2797], ["Ge", 0.8778, 0.875, 0.2797], ["Si", 0.0027, 0.0, 0.2397], ["Ge", 0.2472, 0.25, 0.2397], ["Si", 0.0027, 0.5, 0.2397], ["Ge", 0.2472, 0.75, 0.2397], ["Si", 0.5027, 0.0, 0.2397], ["Ge", 0.7472, 0.25, 0.2397], ["Si", 0.5027, 0.5, 0.2397], ["Ge", 0.7472, 0.75, 0.2397], ["Si", 0.1223, 0.375, 0.1998], ["Ge", 0.3778, 0.125, 0.1998], ["Si", 0.1223, 0.875, 0.1998], ["Ge", 0.3778, 0.625, 0.1998], ["Si", 0.6223, 0.375, 0.1998], ["Ge", 0.8778, 0.125, 0.1998], ["Si", 0.6223, 0.875, 0.1998], ["Ge", 0.8778, 0.625, 0.1998], ["Si", 0.0027, 0.25, 0.1598], ["Ge", 0.2472, 0.0, 0.1598], ["Si", 0.0027, 0.75, 0.1598], ["Ge", 0.2472, 0.5, 0.1598], ["Si", 0.5027, 0.25, 0.1598], ["Ge", 0.7472, 0.0, 0.1598], ["Si", 0.5027, 0.75, 0.1598], ["Ge", 0.7472, 0.5, 0.1598], ["Si", 0.1223, 0.125, 0.1199], ["Ge", 0.3778, 0.375, 0.1199], ["Si", 0.1223, 0.625, 0.1199], ["Ge", 0.3778, 0.875, 0.1199], ["Si", 0.6223, 0.125, 0.1199], ["Ge", 0.8778, 0.375, 0.1199], ["Si", 0.6223, 0.625, 0.1199], ["Ge", 0.8778, 0.875, 0.1199], ["Si", 0.0065, 0.9978, 0.079], ["Ge", 0.2479, 0.2485, 0.0787], ["Si", 0.9961, 0.5073, 0.081], ["Ge", 0.2531, 0.7424, 0.0799], ["Si", 0.5, 0.0045, 0.0804], ["Ge", 0.7533, 0.2434, 0.0805], ["Si", 0.5042, 0.5001, 0.0788], ["Ge", 0.748, 0.7486, 0.0781], ["Si", 0.1147, 0.3812, 0.0441], ["Ge", 0.3831, 0.1275, 0.0368], ["Si", 0.1256, 0.8642, 0.041], ["Ge", 0.3861, 0.6264, 0.0364], ["Si", 0.6287, 0.3691, 0.042], ["Ge", 0.8862, 0.1247, 0.0379], ["Si", 0.618, 0.8791, 0.0418], ["Ge", 0.8802, 0.6264, 0.0359], ["Si", 0.9921, 0.2776, 0.0012], ["Ge", 0.2716, 0.9666, 0.0014], ["Si", 0.0281, 0.7297, 0.9977], ["Ge", 0.227, 0.5074, 0.0016], ["Si", 0.5351, 0.2356, 0.9994], ["Ge", 0.7321, 0.0115, 0.0004], ["Si", 0.4965, 0.7765, 0.9977], ["Ge", 0.7646, 0.4726, 0.9991], ["La", 0.7372, 0.2109, 0.6845], ["O", 0.917, 0.157, 0.4998], ["O", 0.394, 0.8731, 0.9822], ["O", 0.6777, 0.118, 0.8828], ["O", 0.3706, 0.6892, 0.9147], ["La", 0.4466, 0.6738, 0.8525], ["O", 0.03, 0.9455, 0.8884], ["La", 0.5286, 0.5238, 0.7647], ["O", 0.6344, 0.2543, 0.5317], ["O", 0.3537, 0.1774, 0.5118], ["La", 0.1819, 0.7592, 0.9128], ["La", 0.6585, 0.0556, 0.5701], ["O", 0.653, 0.9828, 0.672], ["O", 0.7636, 0.9644, 0.7991], ["La", 0.9999, 0.7345, 0.461], ["O", 0.78, 0.7956, 0.4439], ["La", 0.3617, 0.3655, 0.6567], ["O", 0.9901, 0.9549, 0.4409], ["O", 0.2036, 0.0023, 0.9567], ["O", 0.7468, 0.199, 0.6147], ["O", 0.4036, 0.073, 0.9012], ["O", 0.6209, 0.5683, 0.8261], ["O", 0.1171, 0.3663, 0.5028], ["O", 0.0824, 0.5678, 0.6899], ["O", 0.8489, 0.4307, 0.887], ["O", 0.4259, 0.9561, 0.7173], ["O", 0.7169, 0.2333, 0.4443], ["La", 0.0297, 0.2275, 0.7659], ["La", 0.8376, 0.9023, 0.6608], ["La", 0.7382, 0.283, 0.9182], ["La", 0.8188, 0.4566, 0.8168], ["O", 0.0883, 0.7508, 0.766], ["O", 0.2165, 0.403, 0.6094], ["Ba", 0.3144, 0.8391, 0.7667], ["La", 0.3665, 0.1613, 0.7431], ["O", 0.3911, 0.8764, 0.4188], ["Ba", 0.2941, 0.1348, 0.5835], ["O", 0.7685, 0.9626, 0.9536], ["O", 0.2469, 0.7887, 0.849], ["La", 0.0453, 0.3873, 0.9104], ["O", 0.1695, 0.0566, 0.7389], ["La", 0.7951, 0.0381, 0.4649], ["O", 0.4801, 0.3396, 0.7928], ["La", 0.1703, 0.7339, 0.6498], ["O", 0.8507, 0.2477, 0.8108], ["Ba", 0.8033, 0.6672, 0.9085], ["O", 0.3825, 0.4681, 0.7143], ["O", 0.9183, 0.3826, 0.5698], ["La", 0.5038, 0.2353, 0.4773], ["La", 0.1316, 0.072, 0.6745], ["O", 0.5749, 0.7233, 0.9634], ["La", 0.4368, 0.9401, 0.6516], ["O", 0.6333, 0.1359, 0.9831], ["La", 0.5836, 0.6227, 0.6377], ["La", 0.3282, 0.3721, 0.8346], ["O", 0.8846, 0.362, 0.9808], ["La", 0.6216, 0.9467, 0.7381], ["O", 0.6026, 0.1586, 0.7338], ["O", 0.6235, 0.6271, 0.4186], ["O", 0.9842, 0.7904, 0.9582], ["O", 0.0509, 0.1896, 0.6255], ["Ba", 0.6064, 0.1637, 0.8118], ["O", 0.1315, 0.3117, 0.7029], ["O", 0.0254, 0.5372, 0.4345], ["O", 0.0582, 0.6406, 0.6038], ["La", 0.879, 0.0648, 0.8477], ["La", 0.1513, 0.1635, 0.4883], ["O", 0.9908, 0.6403, 0.5146], ["Ba", 0.2471, 0.4879, 0.4568], ["O", 0.7414, 0.5447, 0.7566], ["O", 0.3098, 0.5577, 0.803], ["O", 0.6189, 0.8064, 0.87], ["O", 0.8418, 0.4033, 0.6806], ["O", 0.4869, 0.4517, 0.4453], ["La", 0.0962, 0.4871, 0.5601], ["O", 0.8049, 0.811, 0.7313], ["O", 0.8418, 0.9508, 0.5937], ["La", 0.9805, 0.9197, 0.7513], ["O", 0.695, 0.4888, 0.9536], ["La", 0.0879, 0.6475, 0.8224], ["O", 0.8997, 0.0892, 0.7058], ["O", 0.2101, 0.7269, 0.4447], ["O", 0.1288, 0.12, 0.4127], ["O", 0.1303, 0.6305, 0.9837], ["La", 0.6977, 0.3796, 0.5841], ["Ba", 0.8749, 0.3769, 0.4899], ["La", 0.7187, 0.7548, 0.8048], ["O", 0.0344, 0.8641, 0.6825], ["O", 0.5536, 0.4134, 0.6339], ["O", 0.4057, 0.0474, 0.7955], ["O", 0.6679, 0.5909, 0.579], ["Ba", 0.5597, 0.8047, 0.4802], ["O", 0.2602, 0.4358, 0.9574], ["Ba", 0.8599, 0.7204, 0.5744], ["O", 0.9157, 0.1902, 0.9084], ["La", 0.9464, 0.1354, 0.5737], ["O", 0.079, 0.2295, 0.9674], ["O", 0.8806, 0.6636, 0.8358], ["La", 0.9858, 0.0214, 0.9442], ["La", 0.8694, 0.6083, 0.71], ["O", 0.4082, 0.725, 0.6475], ["O", 0.0301, 0.0563, 0.8043], ["O", 0.3448, 0.1638, 0.6669], ["La", 0.4653, 0.5254, 0.9427], ["O", 0.0921, 0.5833, 0.8899], ["O", 0.0168, 0.468, 0.7859], ["La", 0.1895, 0.4811, 0.742], ["O", 0.297, 0.2705, 0.4387], ["O", 0.8781, 0.3759, 0.4104], ["Ba", 0.2311, 0.0341, 0.8463], ["O", 0.2201, 0.289, 0.7823], ["La", 0.0275, 0.3886, 0.651], ["La", 0.2993, 0.2011, 0.9381], ["O", 0.5295, 0.7493, 0.7735], ["O", 0.4874, 0.2991, 0.9606], ["O", 0.4845, 0.0004, 0.5882], ["O", 0.2003, 0.2699, 0.8846], ["O", 0.6929, 0.9441, 0.5121], ["O", 0.2329, 0.9338, 0.6357], ["O", 0.7753, 0.6982, 0.6544], ["La", 0.5732, 0.9603, 0.9115], ["O", 0.4499, 0.47, 0.8824], ["O", 0.118, 0.0754, 0.5448], ["O", 0.5556, 0.0275, 0.4405]]}, "structure_after_r2scan": {"lattice_angstrom": [[11.106, 0.0, 0.0], [0.0, 11.106, 0.0], [0.0, 0.0, 34.747]], "sites_fractional": [["Si", 0.0301, 0.0174, 0.3994], ["Ge", 0.2375, 0.2332, 0.3937], ["Si", 0.9786, 0.4765, 0.3945], ["Ge", 0.2723, 0.7767, 0.4004], ["Si", 0.4874, 0.9791, 0.4027], ["Ge", 0.7608, 0.2722, 0.3958], ["Si", 0.5301, 0.5144, 0.4053], ["Ge", 0.7309, 0.7345, 0.3981], ["Si", 0.1196, 0.3722, 0.3567], ["Ge", 0.3868, 0.1188, 0.3598], ["Si", 0.1282, 0.878, 0.3591], ["Ge", 0.3839, 0.6218, 0.3642], ["Si", 0.6193, 0.3821, 0.3591], ["Ge", 0.8798, 0.1206, 0.3612], ["Si", 0.6164, 0.8733, 0.3599], ["Ge", 0.8784, 0.6261, 0.3581], ["Si", 0.9991, 0.2459, 0.3187], ["Ge", 0.2508, 0.0024, 0.3188], ["Si", 0.005, 0.7523, 0.3198], ["Ge", 0.2502, 0.5031, 0.3208], ["Si", 0.5033, 0.2508, 0.3199], ["Ge", 0.7462, 0.9984, 0.3208], ["Si", 0.4998, 0.7463, 0.3201], ["Ge", 0.7463, 0.502, 0.3186], ["Si", 0.1223, 0.125, 0.2797], ["Ge", 0.3778, 0.375, 0.2797], ["Si", 0.1223, 0.625, 0.2797], ["Ge", 0.3778, 0.875, 0.2797], ["Si", 0.6223, 0.125, 0.2797], ["Ge", 0.8778, 0.375, 0.2797], ["Si", 0.6223, 0.625, 0.2797], ["Ge", 0.8778, 0.875, 0.2797], ["Si", 0.0027, 0.0, 0.2397], ["Ge", 0.2472, 0.25, 0.2397], ["Si", 0.0027, 0.5, 0.2397], ["Ge", 0.2472, 0.75, 0.2397], ["Si", 0.5027, 0.0, 0.2397], ["Ge", 0.7472, 0.25, 0.2397], ["Si", 0.5027, 0.5, 0.2397], ["Ge", 0.7472, 0.75, 0.2397], ["Si", 0.1223, 0.375, 0.1998], ["Ge", 0.3778, 0.125, 0.1998], ["Si", 0.1223, 0.875, 0.1998], ["Ge", 0.3778, 0.625, 0.1998], ["Si", 0.6223, 0.375, 0.1998], ["Ge", 0.8778, 0.125, 0.1998], ["Si", 0.6223, 0.875, 0.1998], ["Ge", 0.8778, 0.625, 0.1998], ["Si", 0.0027, 0.25, 0.1598], ["Ge", 0.2472, 0.0, 0.1598], ["Si", 0.0027, 0.75, 0.1598], ["Ge", 0.2472, 0.5, 0.1598], ["Si", 0.5027, 0.25, 0.1598], ["Ge", 0.7472, 0.0, 0.1598], ["Si", 0.5027, 0.75, 0.1598], ["Ge", 0.7472, 0.5, 0.1598], ["Si", 0.1223, 0.125, 0.1199], ["Ge", 0.3778, 0.375, 0.1199], ["Si", 0.1223, 0.625, 0.1199], ["Ge", 0.3778, 0.875, 0.1199], ["Si", 0.6223, 0.125, 0.1199], ["Ge", 0.8778, 0.375, 0.1199], ["Si", 0.6223, 0.625, 0.1199], ["Ge", 0.8778, 0.875, 0.1199], ["Si", 0.0043, 0.9996, 0.0792], ["Ge", 0.2466, 0.25, 0.0791], ["Si", 0.994, 0.5082, 0.0811], ["Ge", 0.2529, 0.7428, 0.0805], ["Si", 0.4978, 0.0058, 0.0804], ["Ge", 0.7524, 0.2441, 0.0804], ["Si", 0.5027, 0.5012, 0.0791], ["Ge", 0.7466, 0.75, 0.0786], ["Si", 0.1119, 0.3807, 0.0445], ["Ge", 0.3777, 0.1283, 0.037], ["Si", 0.1237, 0.865, 0.0425], ["Ge", 0.3832, 0.6257, 0.0366], ["Si", 0.6254, 0.3695, 0.0426], ["Ge", 0.8834, 0.1245, 0.0374], ["Si", 0.6148, 0.8783, 0.0422], ["Ge", 0.8754, 0.6268, 0.0361], ["Si", 0.9883, 0.2796, 0.0012], ["Ge", 0.2652, 0.9687, 0.0022], ["Si", 0.0253, 0.7321, 0.9995], ["Ge", 0.2228, 0.509, 0.0027], ["Si", 0.529, 0.237, 0.0002], ["Ge", 0.7261, 0.0119, 0.0011], ["Si", 0.4905, 0.7779, 0.9983], ["Ge", 0.7599, 0.4725, 0.9993], ["La", 0.7146, 0.2168, 0.6818], ["O", 0.9083, 0.1715, 0.4964], ["O", 0.3881, 0.8755, 0.984], ["O", 0.6613, 0.1134, 0.8831], ["O", 0.3611, 0.6919, 0.9145], ["La", 0.4295, 0.6709, 0.85], ["O", 0.0152, 0.944, 0.8882], ["La", 0.503, 0.5252, 0.7617], ["O", 0.6215, 0.2624, 0.53], ["O", 0.3444, 0.173, 0.5109], ["La", 0.1708, 0.76, 0.9127], ["La", 0.6379, 0.0595, 0.5702], ["O", 0.6334, 0.005, 0.6699], ["O", 0.7359, 0.9671, 0.7978], ["La", 0.9954, 0.7386, 0.4575], ["O", 0.7797, 0.7911, 0.4432], ["La", 0.3456, 0.3866, 0.6514], ["O", 0.9804, 0.9604, 0.439], ["O", 0.1947, 0.0067, 0.9587], ["O", 0.7055, 0.2175, 0.6112], ["O", 0.389, 0.0678, 0.9021], ["O", 0.6037, 0.5646, 0.8236], ["O", 0.1091, 0.3776, 0.5044], ["O", 0.0357, 0.5755, 0.6882], ["O", 0.8298, 0.4288, 0.8849], ["O", 0.4111, 0.9698, 0.7182], ["O", 0.7101, 0.2416, 0.4426], ["La", 0.0098, 0.2227, 0.7643], ["La", 0.8131, 0.9102, 0.6578], ["La", 0.7204, 0.2793, 0.9166], ["La", 0.8005, 0.4578, 0.8133], ["O", 0.082, 0.7494, 0.7646], ["O", 0.1871, 0.4564, 0.614], ["Ba", 0.2987, 0.853, 0.767], ["La", 0.3492, 0.1807, 0.7417], ["O", 0.3864, 0.8816, 0.4177], ["Ba", 0.2799, 0.1048, 0.5807], ["O", 0.7601, 0.964, 0.9545], ["O", 0.2305, 0.789, 0.8493], ["La", 0.0244, 0.3836, 0.9078], ["O", 0.1452, 0.0602, 0.7359], ["La", 0.7854, 0.0443, 0.4647], ["O", 0.4573, 0.3413, 0.7899], ["La", 0.1465, 0.7412, 0.6471], ["O", 0.8327, 0.2461, 0.8106], ["Ba", 0.8038, 0.6631, 0.9054], ["O", 0.3519, 0.4509, 0.7137], ["O", 0.8958, 0.3975, 0.5684], ["La", 0.4945, 0.2393, 0.4767], ["La", 0.107, 0.0831, 0.6718], ["O", 0.5667, 0.7275, 0.9633], ["La", 0.4132, 0.9549, 0.6534], ["O", 0.63, 0.1388, 0.9855], ["La", 0.539, 0.6752, 0.6151], ["La", 0.306, 0.3713, 0.8319], ["O", 0.8816, 0.3663, 0.9818], ["La", 0.6096, 0.9637, 0.7369], ["O", 0.5873, 0.1716, 0.7339], ["O", 0.6269, 0.6207, 0.4175], ["O", 0.9809, 0.7964, 0.9609], ["O", 0.0432, 0.2045, 0.6199], ["Ba", 0.5845, 0.1684, 0.8125], ["O", 0.0925, 0.3172, 0.7032], ["O", 0.0301, 0.5389, 0.4326], ["O", 0.0322, 0.6761, 0.5973], ["La", 0.8587, 0.0631, 0.8453], ["La", 0.14, 0.1761, 0.488], ["O", 0.9703, 0.6466, 0.5105], ["Ba", 0.2457, 0.4973, 0.4608], ["O", 0.7156, 0.5454, 0.7521], ["O", 0.2884, 0.5579, 0.8024], ["O", 0.6029, 0.8042, 0.8681], ["O", 0.802, 0.4156, 0.6694], ["O", 0.4814, 0.4549, 0.4442], ["La", 0.0723, 0.5089, 0.5601], ["O", 0.7798, 0.8183, 0.7255], ["O", 0.8248, 0.9775, 0.5923], ["La", 0.9677, 0.9119, 0.7476], ["O", 0.6898, 0.4909, 0.9547], ["La", 0.0717, 0.6506, 0.8221], ["O", 0.8785, 0.0996, 0.7018], ["O", 0.2087, 0.7297, 0.4441], ["O", 0.1276, 0.1213, 0.4119], ["O", 0.1275, 0.6332, 0.9858], ["La", 0.6782, 0.3988, 0.582], ["Ba", 0.8638, 0.3922, 0.489], ["La", 0.6964, 0.7545, 0.8022], ["O", 0.0113, 0.8754, 0.68], ["O", 0.5183, 0.4673, 0.6206], ["O", 0.3811, 0.0667, 0.7957], ["O", 0.635, 0.6296, 0.555], ["Ba", 0.5908, 0.7625, 0.4934], ["O", 0.2601, 0.4387, 0.9593], ["Ba", 0.8414, 0.7534, 0.5669], ["O", 0.9001, 0.1913, 0.9082], ["La", 0.9295, 0.1546, 0.5699], ["O", 0.0719, 0.2334, 0.9664], ["O", 0.862, 0.665, 0.8329], ["La", 0.9752, 0.0233, 0.9429], ["La", 0.8178, 0.6096, 0.699], ["O", 0.3713, 0.738, 0.6485], ["O", 0.0097, 0.046, 0.8026], ["O", 0.3308, 0.1783, 0.6603], ["La", 0.4574, 0.5277, 0.9405], ["O", 0.0641, 0.5899, 0.8919], ["O", 0.0014, 0.4681, 0.7881], ["La", 0.1552, 0.4911, 0.7398], ["O", 0.2869, 0.282, 0.4386], ["O", 0.877, 0.3809, 0.4094], ["Ba", 0.2106, 0.037, 0.8455], ["O", 0.1974, 0.2909, 0.7805], ["La", 0.0028, 0.3957, 0.6496], ["La", 0.2909, 0.2045, 0.9367], ["O", 0.5016, 0.7462, 0.7764], ["O", 0.4824, 0.2988, 0.961], ["O", 0.4861, 0.9468, 0.5878], ["O", 0.1834, 0.2679, 0.8841], ["O", 0.7029, 0.9442, 0.5134], ["O", 0.2118, 0.9436, 0.6332], ["O", 0.7285, 0.7156, 0.6419], ["La", 0.5579, 0.9504, 0.9108], ["O", 0.4317, 0.4659, 0.8816], ["O", 0.0999, 0.0818, 0.5424], ["O", 0.5523, 0.0405, 0.4391]]}, "definitions": "The barrier for holes is the channel's valence edge less the insulator's, and that for electrons is the insulator's conduction edge less the channel's. By our own rule, the glass's valence edge passes over one filled level for every 20 anions, which in oxides usually puts it 0.2 to 0.7 eV under the highest, and with nitrogen can put it further. Its conduction edge passes over up to as many empty levels that are spread over fewer than ten atoms.", "run_times": ["r²SCAN and HSE06 on the channel's crystal in our DFT code (8 atoms): 40 s on 16 vCPUs (AMD EPYC).", "melt, quench and vibrations of the glass with PET-MAD, 6 runs (96 atoms): 1,049 to 1,125 s each on 4 vCPUs (Intel Xeon).", "r²SCAN relaxation of the glass in our DFT code, 6 runs (96 atoms): 147 to 1,349 s each on 16 vCPUs (AMD EPYC, Intel Xeon).", "levels of the glass in our DFT code, once with HSE06 and twice with dielectric-dependent PBE0, 6 runs (96 atoms): 417 to 1,288 s each on 16 vCPUs (AMD EPYC, Intel Xeon).", "melt and quench of the insulator on the channel with PET-MAD, 10 runs (212 atoms): 478 to 1,056 s each on 16 vCPUs (AMD EPYC, Intel Xeon).", "r²SCAN relaxation of the stack in our DFT code, 10 runs (212 atoms): 218 to 585 s each on 16 vCPUs (AMD EPYC, Intel Xeon)."]}